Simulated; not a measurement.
{"formula": "MnCO3", "space_group": "Pnma", "property": "band gap", "method": {"name": "HSE06, without phonons or spin–orbit coupling", "program": "dft"}, "notes": ["Excitations within a partly filled d shell can absorb light far below this gap.", "Coordinates of k are in the reciprocal axes of the conventional cell.", "The remaining notes are on the crystal's structure and ground state.", "r²SCAN+U can choose the wrong magnetic order, or give one to a crystal that really has none."], "values": {"band_gap_eV": 5.41, "gap_type": "direct", "valence_top_at": "zone-boundary point k = (0, 0.5, 0.5)", "conduction_bottom_at": "zone-boundary point k = (0, 0.5, 0.5)", "least_direct_gap_eV": 5.41, "sizes_of_the_largest_moments_within_atomic_spheres_μB": {"Mn": 4.3}}, "measured": ["Measured on MnCO3 (calcite, R-3c): ordered moment 5 μB (for Mn)."], "structure": {"cell": {"a": 6.133, "b": 7.865, "c": 4.414}, "sites": [["Mn", "4a", 0, 0, 0], ["C", "4c", 0.134, 0.25, 0.4915], ["O", "4c", 0.0456, 0.25, 0.2288], ["O", "8d", 0.1815, 0.1081, 0.6216]], "relaxed_in": "r²SCAN+U (U = 1.7 eV on Mn)", "starting_structure": "a calculated one from the Open Quantum Materials Database"}, "ground_state": {"method": "r²SCAN+U", "program": "dft", "energy_above_hull_meV_per_atom": 32, "band_gap_eV": 4.28, "magnetic_order": "antiferromagnetic"}, "notes_on_the_results": {"notes": ["The remaining notes are on the crystal's structure and ground state.", "The crystal lies 32 meV per atom above another structure of this formula, a measured one (COD 2101387) in space group R-3c."], "on_the_method": {"known_error": "We have no test on such salts of divalent manganese, and in our tests on ten ionic halides without moments, to which it gave 4 to 6 eV, HSE06 was 1.1 to 2.6 eV narrower than the measured band gap."}}, "run_times": {"this_property": ["HSE06 single point with band energies (20 atoms, 45 k-points, bands at 7 k-points, spin-polarised): 38 s on 16 vCPUs (AMD EPYC)."]}}